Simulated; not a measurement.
{"formula": "Ba6As2PO", "space_group": "P2_1/c", "property": "plasma frequency and Fermi velocity", "method": {"name": "r²SCAN+rVV10", "program": "The DFT code and BoltzTraP2 26.3.1", "known_error": "In our tests on 28 metals, its plasma frequencies missed the measured ones by 13% in the median and were mostly too high, most of all in the magnets Fe and FeSn, at 1.7 and 2.6 times the measured."}, "notes": ["BoltzTraP2 interpolated the bands from 649 irreducible k-points. The sums over the Fermi surface are at 300 K, without spin–orbit coupling. The plasma frequency is Drude's, unscreened. All electrons are taken to have one mean free path λ, which isn't calculated. Correlations that make electrons heavier are left out.", "These are the figures of the magnetic order that is given, and can change much with that order."], "caution": "The crystal's structure or ground state is in some doubt; see the notes after the results.", "values": {"plasma_frequency_eV": 0.75, "rms_fermi_velocity_1e5_m_per_s": 1.55, "resistivity_times_mean_free_path_1e-16_ohm_m2": 149, "lowest_plasma_frequency_eV": 0.58, "highest_plasma_frequency_eV": 0.92, "resistivity_times_mean_free_path_along_best_axis_1e-16_ohm_m2": 101, "resistivity_times_mean_free_path_along_worst_axis_1e-16_ohm_m2": 251, "spin_polarisation_of_current_percent": 79}, "structure": {"cell": {"a": 7.452, "b": 8.465, "c": 13.129, "beta": 124.27}, "sites": [["Ba", "4e", 0.1415, 0.0467, 0.268], ["Ba", "4e", 0.2548, 0.6786, 0.0578], ["Ba", "4e", 0.399, 0.1986, 0.0659], ["As", "4e", 0.2918, 0.0949, 0.7481], ["P", "2a", 0, 0, 0], ["O", "2d", 0.5, 0, 0.5]], "relaxed_in": "r²SCAN+rVV10", "starting_structure": "a calculated one from the Alexandria database"}, "ground_state": {"method": "r²SCAN+rVV10", "program": "dft", "energy_above_hull_meV_per_atom": 91, "magnetic_order": "ferromagnetic", "kind_of_order_is_decided_in_this_method": false}, "notes_on_the_results": {"notes": ["The plasma frequency is 0.92 eV at 10° from the normal to the bc plane, 0.71 at 10° from c and 0.58 along b, with a root mean square of 0.75.", "The resistivity times λ is 101 × 10⁻¹⁶ Ω m² at 19° from the normal to the bc plane, 160 at 19° from c and 251 along b, with a harmonic mean of 149.", "The mean plasma frequency is 0.71 eV for the majority spin and 0.25 eV for the minority spin, which add in squares. In these sums the two spins have 0.30 and 0.01 states per eV and atom, with root-mean-square velocities of 1.49 and 2.81 × 10⁵ m/s. With one relaxation time, the current's spin polarisation is 79%, in favour of the majority spin.", "The remaining notes are on the crystal's structure and ground state.", "The magnetic order is undecided, since a rougher run with opposed spins, which are slight within the atomic spheres, ended near or below parallel spins and wasn't followed up. DFT often gives a metal weak moments that the real one lacks, so this one's may not be real."]}, "run_times": {"this_property": ["r²SCAN+rVV10 single point with band energies, 7 runs (20 atoms, 140 k-points, spin-polarised): from 41 s (bands at 40 k-points) to 4.3 min (bands at 320 k-points) on 16 vCPUs, summing to 18 min.", "BoltzTraP2, band interpolation and Boltzmann transport, 4 runs (20 atoms, 10 bands): from 5 s (40 irreducible k-points) to 8 s (649 irreducible k-points) on 4 vCPUs (AMD EPYC), summing to 25 s.", "Together these used 4.8 vCPU-hours."]}}